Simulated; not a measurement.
{"what": "The passage of one Ru atom through monolayer h-BN with a 21.8° tilt boundary of pentagons and heptagons, with N–N bonds.", "series": ["Metals through monolayer h-BN with a 21.8° tilt boundary of pentagons and heptagons, with N–N bonds (the metal changes)", "Ru through openings in monolayer h-BN (the opening changes)"], "method": "Plane-wave PAW DFT in our DFT code, with a smooth cutoff about 510 eV, Gaussian smearing of 0.01 eV, a dipole correction and a search for lower electronic states at each minimum and top. Structures, and every value that names no other method, are from r²SCAN+rVV10 on Γ alone, at its own lattice constant. The values of HSE06+rVV10, rev-vdW-DF2, RPBE are single points at those structures, and not their own minima or saddles. HSE06's rVV10 has our DFT code's own fitted damping. RPBE has no dispersion. The periodic cell is neutral, with one guest, and the sheet free-standing, with no substrate, metal film or field. Energies are static, with no zero-point or thermal terms, and with collinear spin and no spin–orbit coupling.", "search": "The learned potential PET-MAD-S 1.6 proposed the structures: it dropped the atom on up to ten spots of each face (or of one, where they're alike) and put it at 16 random places in the sheet, all within 2.3 Å of the defect's middle, and relaxed 9 ways through, of which 1 had its minima relaxed in DFT. The minima and tops given here were then relaxed in r²SCAN+rVV10, with every atom free and the cell fixed, the tops by a climbing elastic band. The atom was also dropped into the widest channel in r²SCAN+rVV10 itself. The path is the lowest over all those hops, which may be joined through copies by symmetry. Hops that looked far lower than the highest weren't climbed. No path was tried on which the atom stays behind in place of one of the sheet's, so a lower route may exist.", "lab_check": "The barriers are unchecked, as we found no measured one for a metal's passage through a known opening. Against related measurements, mostly on supported sheets or bulk crystals, r²SCAN+rVV10 missed two of our marks. Taking a top under the free atom's energy plus 0.3 eV as passable, it gave 4 of 5 reported outcomes (3 of them inferred with DFT's help), but not the only one that was blocked, Au at bilayer silica. For K on graphene it gave a binding 46% (0.46 eV) stronger, and a height just over 7% lower, than those on graphite, against marks of 25% and 7%. It met our marks on 6 bond lengths in graphene's holes (1.2% off on average; 4 are EXAFS fits of N-doped carbon powders) and on adatoms' sites and magnetism (5 of 6 right, but not Co's site).", "known_errors": "The search can miss a lower path or minimum. A second one, with other random starts and twice the effort, moved 5 of 58 random cases' barriers by over 0.1 eV: one down by 0.4 eV (53%), and four up by 8 to 14%. Another learned potential led DFT to a barrier over 0.1 eV lower in 2 of 27 (by 4 to 5%), and to such a deeper minimum in 1 of 28 (by 7% of its binding). Cells about twice as large moved 10 barriers by 0.05 eV on average (1.5% of their mean, but 45% of the smallest), and their binding energies by up to 7%, though the cases that depend most on the k-mesh weren't among them. In 4 cases VASP, on the same structures, differed by up to 0.02 eV in the barrier (at most 8%) and up to 0.13 eV in the binding energy (29% of that one).", "definitions": "A minimum counts if the guest has pulled none of the sheet's atoms from its place and lies within 3.1 Å of the defect's axis, or else only where no other was found. A landing is the lowest such one that an atom dropped from that side relaxed into, which can lie within the sheet, or at which the proposed paths stopped at over 0.5 Å from the middle on that side, if the way from there has the same top. A barrier is the path's top over that landing, so it leaves out the energy to get away again afterwards. The binding energy is the free atom's and the empty sheet's, less that of the deepest minimum that counts, which needn't lie on the path. A height is over the sheet's middle plane, as that lies about the atom. The solid metal is hcp Ru.", "empty_sheet": {"cell": "B48N48", "unstrained_lattice_constant_A": 2.499, "faces_are_alike": false, "widest_straight_channel_radius_to_the_nuclei_A": 1.58, "buckling_A": 2.12, "cell_moment_muB": {"r²SCAN+rVV10": 0.0, "HSE06+rVV10": 0.0, "rev-vdW-DF2": 0.0, "RPBE": 0.0}, "highest_filled_and_lowest_empty_level_from_the_upper_vacuum_eV": {"r²SCAN+rVV10": [-5.38, -2.06], "HSE06+rVV10": [-5.95, -1.81]}, "about": "The cell holds two opposed boundaries, 9.7 Å apart, and its sides were relaxed before the guest came. The second has the other element's like bonds, and the levels can be its."}, "free_atom_moment_muB": {"r²SCAN+rVV10": 4.0, "HSE06+rVV10": 4.0, "rev-vdW-DF2": 4.0, "RPBE": 4.0}, "outcome": "The highest hop stays outside the sheet, on one face, so the crossing itself is easier than the barrier.", "energies": {"barrier_from_above_eV": {"r²SCAN+rVV10": 1.02, "HSE06+rVV10": 1.35, "rev-vdW-DF2": 0.96, "RPBE": 0.94}, "barrier_from_below_eV": {"r²SCAN+rVV10": 2.04, "HSE06+rVV10": 2.06, "rev-vdW-DF2": 1.98, "RPBE": 2.28}, "binding_energy_eV": {"r²SCAN+rVV10": 1.89, "HSE06+rVV10": 1.45, "rev-vdW-DF2": 2.2, "RPBE": 1.72}, "top_over_the_free_atom_eV": {"r²SCAN+rVV10": 0.15, "HSE06+rVV10": 0.61, "rev-vdW-DF2": -0.22, "RPBE": 0.56}, "deepest_minimum_over_the_solid_metal_eV": {"r²SCAN+rVV10": 4.78}, "top_over_the_solid_metal_eV": {"r²SCAN+rVV10": 6.82}, "deepest_minimum_over_an_adatom_on_the_perfect_sheet_eV": {"r²SCAN+rVV10": -1.0, "HSE06+rVV10": -0.65, "rev-vdW-DF2": -1.04, "RPBE": -1.37}, "top_over_an_adatom_on_the_perfect_sheet_eV": {"r²SCAN+rVV10": 1.04, "HSE06+rVV10": 1.41, "rev-vdW-DF2": 0.93, "RPBE": 0.91}}, "agreement": {"barrier_from_above": "The 4 functionals span 0.41 eV (40% of r²SCAN+rVV10's value), and agree on the sign.", "binding_energy": "The 4 functionals span 0.75 eV (40% of r²SCAN+rVV10's value), and agree on the sign.", "top_over_the_free_atom": "The 4 functionals span 0.83 eV (553% of r²SCAN+rVV10's value), and differ in sign."}, "rates": {"about": "log₁₀ of the passages a second of an atom at the upper landing, by Arrhenius's law with an assumed, and not calculated, attempt frequency of 10¹³ per second. It leaves out getting away on the far side, and the atom's leaving by easier ways.", "at_100_C": {"r²SCAN+rVV10": -0.8, "HSE06+rVV10": -5.2, "rev-vdW-DF2": 0.0, "RPBE": 0.3, "spread_in_decades": 5.5}, "at_400_C": {"r²SCAN+rVV10": 5.4, "HSE06+rVV10": 2.9, "rev-vdW-DF2": 5.8, "RPBE": 6.0, "spread_in_decades": 3.1}}, "landing_from_above": {"height_A": 1.8, "nearest_neighbours_A": {"B": [2.24, 2.26, 2.37], "N": [2.3, 2.33]}, "guest_hirshfeld_moment_muB": 1.83, "guest_bader_charge_e": 0.21, "largest_move_of_a_sheet_atom_A": 0.11, "cell_moment_muB": {"r²SCAN+rVV10": 2.0, "HSE06+rVV10": 2.0, "rev-vdW-DF2": 2.0, "RPBE": 2.0}, "highest_filled_and_lowest_empty_level_from_the_upper_vacuum_eV": {"r²SCAN+rVV10": [-4.19, -2.84], "HSE06+rVV10": [-4.77, -2.56]}}, "landing_from_below": {"height_A": -2.0, "nearest_neighbours_A": {"N": [1.9, 1.91]}, "guest_hirshfeld_moment_muB": 1.71, "guest_bader_charge_e": 0.74, "sheet_bonds_opened": ["N–N from 1.43 to 2.52 Å"], "largest_move_of_a_sheet_atom_A": 1.13, "cell_moment_muB": {"r²SCAN+rVV10": 2.0, "HSE06+rVV10": 2.0, "rev-vdW-DF2": 2.0, "RPBE": 2.0}, "highest_filled_and_lowest_empty_level_from_the_upper_vacuum_eV": {"r²SCAN+rVV10": [-4.63, -3.28], "HSE06+rVV10": [-5.49, -2.88]}}, "top_of_the_path": {"height_A": 1.88, "nearest_neighbours_A": {"N": [1.96], "B": [2.2]}, "guest_hirshfeld_moment_muB": 1.98, "guest_bader_charge_e": 0.38, "largest_move_of_a_sheet_atom_A": 0.56, "cell_moment_muB": {"r²SCAN+rVV10": 2.0, "HSE06+rVV10": 2.0, "rev-vdW-DF2": 2.0, "RPBE": 2.0}, "highest_filled_and_lowest_empty_level_from_the_upper_vacuum_eV": {"r²SCAN+rVV10": [-4.23, -2.79], "HSE06+rVV10": [-4.68, -2.51]}, "energy_of_bending_the_sheet_alone_eV": 1.76}, "path": {"about": "From above to below, in r²SCAN+rVV10. Energies count from the landing from above, and the images' include the smearing's entropy.", "steps": [{"minimum_eV": 0.0, "height_A": 1.8, "nearest_neighbours_A": {"B": [2.24, 2.26, 2.37], "N": [2.3, 2.33]}}, {"hop": "climbed", "top_eV": 1.02, "images_height_A": [1.8, 1.98, 1.88, 1.5, 1.5, 1.51], "images_eV": [0.0, 0.39, 1.02, 0.14, 0.07, 0.06], "images_cell_moment_muB": [2.0, 2.0, 2.0, 2.0, 2.0, 2.0]}, {"minimum_eV": 0.06, "height_A": 1.51, "nearest_neighbours_A": {"N": [1.92, 1.99], "B": [2.19]}}, {"hop": "climbed", "top_eV": 0.75, "images_height_A": [1.51, 1.52, 1.02, 0.62, 0.54], "images_eV": [0.06, 0.07, 0.75, 0.06, 0.02], "images_cell_moment_muB": [2.0, 2.0, 2.0, 0.0, 0.0]}, {"minimum_eV": 0.02, "height_A": 0.54, "nearest_neighbours_A": {"N": [1.9, 1.99, 2.03, 2.26], "B": [1.95, 2.33, 2.38]}}, {"hop": "climbed", "top_eV": 0.71, "images_height_A": [0.54, 0.49, -0.31, -1.17, -1.17, -1.17, -1.04], "images_eV": [0.02, 0.04, 0.71, -0.03, -0.1, -0.21, -0.33], "images_cell_moment_muB": [0.0, 0.0, 2.0, 2.0, 2.0, 2.0, 2.0]}, {"minimum_eV": -0.33, "height_A": -1.04, "nearest_neighbours_A": {"N": [1.92, 1.96, 2.17], "B": [2.0, 2.42]}}, {"hop": "not climbed, as it looked far lower than the highest"}, {"minimum_eV": -1.02, "height_A": -2.0, "nearest_neighbours_A": {"N": [1.9, 1.91]}}], "crosses_this_far_from_the_axis_A": 0.2}, "structures": {"about": "Cartesian positions in Å, from r²SCAN+rVV10, of the guest and of 24 of the sheet's atoms about its way.", "cell": [[13.253, 0.0, 0.0], [0.0, 19.338, 0.0], [0.0, 0.0, 14.0]], "empty": ["N -3.33 2.40 -0.68", "B -2.83 1.11 -0.91", "B -5.09 0.00 -0.78", "N -1.46 0.71 -0.86", "N 0.97 1.36 -0.62", "B -0.44 1.68 -0.63", "B -0.01 4.13 -0.19", "N -0.94 3.06 -0.43", "B -2.35 3.40 -0.40", "N 1.41 3.86 -0.24", "B 1.88 2.52 -0.53", "B -2.35 -3.40 -0.40", "N 3.30 2.40 -0.68", "N -0.94 -3.06 -0.43", "N 2.93 0.00 -1.04", "B 3.79 1.11 -0.91", "N -1.46 -0.71 -0.86", "B -0.44 -1.68 -0.63", "N 0.97 -1.36 -0.62", "B 1.54 0.00 -0.78", "B 1.88 -2.52 -0.53", "N -3.33 -2.40 -0.68", "B -2.83 -1.11 -0.91", "N -3.70 0.00 -1.04"], "landing_from_above": ["Ru -1.87 1.78 1.16", "N -3.33 2.40 -0.69", "B -2.85 1.09 -0.89", "B -5.10 -0.01 -0.81", "N -1.46 0.69 -0.87", "N 0.99 1.36 -0.61", "B -0.43 1.67 -0.55", "B 0.01 4.15 -0.18", "N -0.92 3.08 -0.49", "B -2.35 3.41 -0.34", "N 1.41 3.86 -0.23", "B 1.88 2.52 -0.52", "B -2.35 -3.42 -0.47", "N 3.31 2.40 -0.67", "N -0.94 -3.07 -0.50", "N 2.94 0.00 -1.04", "B 3.80 1.11 -0.90", "N -1.46 -0.73 -0.96", "B -0.44 -1.69 -0.69", "N 0.96 -1.36 -0.64", "B 1.54 0.00 -0.78", "B 1.87 -2.52 -0.54", "N -3.33 -2.41 -0.78", "B -2.84 -1.12 -1.01", "N -3.71 -0.01 -1.11"], "landing_from_below": ["Ru -0.89 0.03 -3.14", "N -3.32 2.35 -0.64", "B -2.82 1.20 -1.33", "B -5.01 0.00 -0.90", "N -1.46 1.26 -1.81", "N 0.92 1.40 -0.89", "B -0.47 1.88 -1.00", "B 0.00 4.14 -0.07", "N -0.94 3.10 -0.36", "B -2.36 3.38 -0.30", "N 1.40 3.85 -0.22", "B 1.86 2.53 -0.62", "B -2.36 -3.39 -0.34", "N 3.29 2.40 -0.74", "N -0.94 -3.11 -0.40", "N 2.90 0.00 -1.14", "B 3.78 1.11 -0.98", "N -1.46 -1.26 -1.86", "B -0.47 -1.88 -1.02", "N 0.91 -1.40 -0.87", "B 1.47 0.00 -1.02", "B 1.85 -2.52 -0.61", "N -3.31 -2.36 -0.69", "B -2.81 -1.21 -1.36", "N -3.63 0.00 -1.38"], "top_of_the_path": ["Ru -1.17 0.73 0.98", "N -3.34 2.44 -1.01", "B -2.82 1.13 -1.17", "B -5.08 0.01 -0.73", "N -1.44 0.83 -1.41", "N 0.96 1.36 -0.75", "B -0.46 1.73 -0.85", "B -0.01 4.16 -0.30", "N -0.95 3.12 -0.60", "B -2.37 3.45 -0.65", "N 1.40 3.86 -0.33", "B 1.87 2.52 -0.61", "B -2.35 -3.37 -0.10", "N 3.30 2.38 -0.73", "N -0.93 -3.07 -0.21", "N 2.93 -0.02 -1.08", "B 3.79 1.09 -0.94", "N -1.44 -0.71 -0.32", "B -0.42 -1.71 -0.39", "N 0.97 -1.38 -0.63", "B 1.53 -0.01 -0.85", "B 1.88 -2.54 -0.54", "N -3.32 -2.33 -0.25", "B -2.83 -1.04 -0.50", "N -3.67 0.00 -0.94"]}, "run_times": ["relaxation with r²SCAN+rVV10 in our DFT code (2 atoms): 4 s on 8 vCPUs (AMD EPYC).", "starting structures, relaxed by the learned potential PET-MAD-S 1.6 (96 atoms): 104 s on 4 vCPUs (AMD EPYC).", "relaxation with r²SCAN+rVV10 in our DFT code (96 atoms): 42 s on 16 vCPUs (AMD EPYC).", "r²SCAN+rVV10 relaxations in our DFT code, with searches for lower electronic states, 17 runs (96 to 97 atoms): 32 to 435 s each on 16 vCPUs (AMD EPYC).", "a search for resting places and paths, by the learned potential PET-MAD-S 1.6 (97 atoms): 1,972 s on 8 vCPUs (AMD EPYC).", "r²SCAN+rVV10 climbing elastic band in our DFT code, with a search for lower electronic states at its top, 4 runs (97 atoms): 543 to 1,068 s each on 16 vCPUs (AMD EPYC, Intel Xeon).", "single points in our DFT code, with searches for lower electronic states, by r²SCAN+rVV10, rev-vdW-DF2, RPBE, 5 runs (1 to 97 atoms): 44 to 314 s each on 16 vCPUs (AMD EPYC).", "HSE06+rVV10 single point in our DFT code, started from r²SCAN+rVV10's, with searches for lower electronic states, 5 runs (1 to 97 atoms): 16 to 41 s each on one H200.", "single points in our DFT code, with searches for lower electronic states, by r²SCAN+rVV10 (96 atoms): 42 s on 16 vCPUs (AMD EPYC).", "r²SCAN+rVV10 relaxation of the solid metal in our DFT code (2 atoms): 12 s on 8 vCPUs (AMD EPYC)."]}